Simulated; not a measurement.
{"formula": "Cu2BeSiSe4", "space_group": "I-42m", "property": "point defect", "of": {"defect": "Si vacancy"}, "method": {"name": "HSE06 supercell at one k-point, with the atoms held where r²SCAN left them after a search in PBEsol, and corrected for its size", "program": "VASP 6.6.1, with our DFT code for the band gap and the permittivities, and pydefect 0.10.1 for the correction"}, "notes": ["Charges from +2 to −4 were calculated, in a supercell of 48 atoms whose images lie 10.1 Å apart. There, at one mean-value k-point, away from Γ, VASP relaxed 35 defect structures with PBEsol, and then, with r²SCAN, the best at each charge that the defect held. A relaxation stops, often at its first step in the second functional, once it is predicted to gain under 4 meV more in the first or 8 meV in the second, and that gain is counted. One that runs out of steps may have up to 50 meV left. The size correction (after Kumagai and Oba) uses a static permittivity of 9.5 to 10.0 by axis.", "The remaining notes are on the crystal's structure and ground state.", "Another structure of this formula, one from our own calculations in space group I-4, lies 34 meV per atom below the crystal.", "r²SCAN puts Cu's and Ag's filled d levels too high, so such a compound's gap is typically 0.6 to 1.1 eV too narrow, and can close."], "caution": "Some of these results are doubtful; see the notes after them.", "structure": {"cell": {"a": 5.312, "c": 11.176}, "sites": [["Cu", "4d", 0, 0.5, 0.25], ["Be", "2a", 0, 0, 0], ["Si", "2b", 0, 0, 0.5], ["Se", "8i", 0.247, 0.247, 0.1187]], "relaxed_in": "r²SCAN", "starting_structure": "a calculated one, made by putting other elements into a structure from the Materials Project or the Crystallography Open Database and relaxing it with the learned potential PET-OMat"}, "values": {"host_band_gap_eV": 1.7, "stable_charges": null, "transition_levels": [{"charges": "+1/0", "above_valence_band_eV": null, "below_conduction_band_eV": null}, {"charges": "0/-1", "above_valence_band_eV": null, "below_conduction_band_eV": null}, {"charges": "-1/-2", "above_valence_band_eV": null, "below_conduction_band_eV": null}, {"charges": "-2/-3", "above_valence_band_eV": null, "below_conduction_band_eV": null}, {"charges": "-3/-4", "above_valence_band_eV": 1.6, "below_conduction_band_eV": 0.11}]}, "ground_state": {"method": "r²SCAN", "program": "our DFT code", "energy_above_hull_meV_per_atom": 37, "magnetic_order": "none"}, "notes_on_the_results": {"notes": ["VASP then ran HSE06 on seven of the defect's structures and on the perfect cell, with the atoms held. Those are the states that were stable in r²SCAN or might become so, and the hybrid hasn't tested any other charge. The valence-band top is the perfect cell's highest level, moved by r²SCAN's step from its k-point to the true top, and the gap of 1.7 eV is HSE06's by our DFT code.", "A carrier that is widely spread in r²SCAN isn't shown to be localised in the hybrid. In so small a cell its exchange with itself and the size correction then make its level too deep, so that isn't settled. In our tests such acceptors came out 0.15 to 0.35 eV deeper than measured.", "A hybrid can put a charge's structures and spins in another order than r²SCAN does, and tends to favour bonds between anions. So any other one that r²SCAN had relaxed was to be repeated too, if by r²SCAN's differences of energy it would come within 0.2 eV of being stable in HSE06, or within 0.8 eV where it has more such bonds than r²SCAN's choice. That added two runs, at a charge of 0. For the charge of 0, a state with four unpaired electrons lies 0.14 eV below the first one that HSE06 ran, and takes its place. r²SCAN had put it 0.10 eV above its own choice.", "The level (0/−1) isn't settled, and came out 0.29 eV above the valence-band top and 1.41 eV below the conduction-band bottom. (−3/−4) lies 1.60 eV above the valence-band top and 0.11 eV below the conduction-band bottom.", "At a charge of −4, its 4 nearest Se (at first 2.32 Å away) move by under 0.05 Å on average. At a charge of −3, with one unpaired electron, its 4 nearest Se (at first 2.32 Å away) move by under 0.05 Å on average. At a charge of −2, with two unpaired electrons and 61% of the atoms' spin on four Se and four Cu, its 4 nearest Se (at first 2.32 Å away) move about 0.05 Å inwards. At a charge of −1, with three unpaired electrons, its 4 nearest Se (at first 2.32 Å away) move about 0.05 Å inwards. At a charge of 0, with four unpaired electrons, its 4 nearest Se (at first 2.32 Å away) move about 0.1 Å inwards. At a charge of +1, with one unpaired electron and 71% of the atoms' spin on four Se, one Se atom nearby moves 2.5 Å, into the empty site, and then has 3 Se at 2.43 to 2.59 Å.", "At a charge of −1 and −2 a carrier has a wide orbital, which in so small a cell gains up to 0.14 eV too much by exchange with itself, so it may be bound that much less.", "At a charge of −2 or above, the vacancy's holes can bond the anions around it in many ways. So further starting structures brought those anions together, or moved one towards the empty site. The most promising new structures, if any, were also relaxed in r²SCAN, and count where it finds them clearly lower. A still lower one isn't ruled out. That near the conduction-band bottom, and at so high a charge, (−3/−4) may not lie in the gap at all, given the error of the correction for the cell's size.", "Each charge's spin was chosen at a k-point that splits degenerate levels, and in PBEsol unless another came close there, so a higher one may be the true one. At a charge of +1 it has in effect become Se on Si's site beside a vacancy of Se. No barrier to that change was calculated, so a plain vacancy may persist, with other levels. Only the nearest neighbours are listed, so longer bonds may be left out.", "The study in r²SCAN has these doubts, which the hybrid hasn't tested. With the Fermi level at the conduction-band bottom, Be on Si's site and a distant vacancy of Be together cost 3.4 eV less, so there this vacancy may turn into such a pair.", "Separate calculations, on this crystal or similar ones, suggest that, at a charge of 0, −1, −2, −3 or −4, the vacancy may have a lower structure than this search found, in which an atom of another element has left its own site for the empty one. So the values that this is estimated to change most aren't given, and others may be off by some tenths of an eV. The other values and notes are for the structures that were found, which may persist behind a barrier that wasn't calculated."], "on_the_method": {"known_error": "This sort of defect wasn't checked systematically, but donors' levels deeper than 0.1 eV were 0.3 eV from measured ones on average, and anion vacancies' 0.5 eV."}}, "run_times": {"this_property": ["Our DFT code, r²SCAN single point (8 atoms, 75 k-points): 9 s on 4 vCPUs (AMD EPYC).", "Our DFT code, HSE06 single point with band energies (8 atoms, 5×5×5 k-mesh, bands at 5 k-points): 1.8 min on 16 vCPUs (AMD EPYC).", "Our DFT code, r²SCAN single point with band energies (8 atoms, 147 k-points, bands at 4 k-points): 9 s on 4 vCPUs (AMD EPYC).", "Our DFT code, r²SCAN DFPT Γ-point phonons, permittivity and Born charges with their ground state (8 atoms, 147 k-points, 9×9×9 k-mesh for the density and further k-points of its own for the field's response): 55 s on 16 vCPUs (AMD EPYC).", "pydefect, finite-size charge corrections, 37 runs: 1 to 3 s each on 4 vCPUs (AMD EPYC), summing to 87 s.", "Its runs, timed or not, include those on the perfect crystal, and the semilocal search for the defect's structures."]}}